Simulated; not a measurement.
{"title": "an adsorbed RuF₄ taking F from the terrace, and leaving as RuF₅, on Ru(10-10) with 9 F on the cell's terrace", "sort": "a metal adatom's uptake of a ligand, and its desorption", "process": "chemical etching, by neutral molecules or atoms in a vacuum, with no ions, light or solvent", "equation": "*RuF₄ + *F → RuF₅(g)", "notation": "A star marks an atom or group that is bound to the metal, and (g) one molecule in the gas. The adatom is written with every ligand that touches it, whether or not that also touches the terrace.", "surface": "Ru(10-10), with one Ru adatom as *RuF₄, and 9 further F on the terrace in each cell (9.8 per nm²). A learned potential relaxed 240 arrangements, and DFT 3 of the lowest that have just those ligands on the adatom, a further F near it and a whole terrace. The lowest that kept those ligands and the terrace in DFT is used, and another form may be lower.", "series": [{"series": "A metal's adatom takes a ligand from the terrace and desorbs (the element that it takes: F; the atoms of that element that it already has: 4; its other ligands, which are O atoms: 0; the atoms of that element on the cell's terrace: 9)", "what_changes": "the metal and its face", "here": "Ru on Ru(10-10)"}, {"series": "A metal's adatom takes a ligand from the terrace and desorbs (the metal and its face: Ru on Ru(10-10); the element that it takes: F; its other ligands, which are O atoms: 0; the atoms of that element on the cell's terrace: 9)", "what_changes": "the atoms of that element that it already has", "here": 4}, {"series": "A metal's adatom takes a ligand from the terrace and desorbs (the metal and its face: Ru on Ru(10-10); the element that it takes: F; the atoms of that element that it already has: 4; its other ligands, which are O atoms: 0)", "what_changes": "the atoms of that element on the cell's terrace", "here": 9}], "method": {"slab": "The slab was cut from the bulk crystal, with 8 atomic layers. The lowest 4 are held at the bulk's places. For this record DFT relaxed all but the 32 held atoms of the slab's 78 (Ru₆₅F₁₃), in a periodic cell of 10.79 by 10.07 Å at 122° (0.92 nm²) that is 25 Å high.", "dft": "Plane-wave PAW DFT, with a cutoff of 570 eV (around which the plane waves fade out), a 3×3 mesh of k-points centred on Γ, Gaussian smearing of 0.2 eV and a dipole correction. Each gas is one molecule in a box, at the same cutoff. Structures were converged on r²SCAN+rVV10's own forces, to 0.03 eV/Å unless a doubt says otherwise, by our optimiser, in which a learned potential only chooses the next point. Each energy is then a single point with a search for lower electronic states, magnetic ones included. The values in rev-vdW-DF2 and RPBE are such single points on r²SCAN+rVV10's structures, and not those methods' own minima or saddles. RPBE has no dispersion term, so can put a state that dispersion binds, as it does a large adsorbed molecule, far too high.", "search": "Paths were searched with the potential PET-MAD (PET-MAD-S 1.6, learned from r²SCAN without spin), with D3(BJ) added. From 8 choices of reacting atoms it relaxed 444 poses with the bonds half made, tried to climb from 29 of them to saddles, and drove the bonds from 40 other starts, and found 49 paths, repeats included. The choices were of these sorts: with F pulled along the terrace; with F pulled off the terrace. One of the lowest paths was then tried in DFT. Each saddle has a negative curvature in DFT, and was followed down on both sides. A lower path, or another reaction altogether, may exist. Beside those counts, a second search from 54 new starts, with another learned potential, offered DFT no further path. The path from those searches leaves out a move of over 1 Å on the terrace. So a learned potential tried 68 hops, turns and uptakes, in search of a whole route, with any minima that the terrace's symmetry or an exchange of like atoms relates taken as one. DFT sized 1 route, by a few steps of relaxation at new minima, and across the proposed modes of new saddles. The record gives the best that DFT then followed, with each saddle converged and followed down on both sides. ", "zero_point_terms": "They are harmonic, from the vibrations of 9 atoms at and around the reacting bonds, with all the others held.", "warnings": "The optimiser's points go through the program's interface for dynamics, which can warn of a trajectory's energy whenever the search jumps to an unrelated structure. A real change of electronic state at a given structure shows against its single point, and is then listed as a doubt."}, "known_errors": ["This sort of step hasn't been checked against measurements. In a related check of 14 measured bonds of H, O, Cl and I atoms to metals, r²SCAN+rVV10 overbound by a mean 12% (28% in the four with a halogen), where RPBE erred by 5%.", "In 25 such steps whose site and path were searched again, from other seeds and harder, the barrier moved by a mean 0.09 eV (16%). It fell by 0.1 to 0.2 eV in four, and rose by 0.1 to 0.5 eV in six. ", "Energies are electronic ones, extrapolated to no smearing, with no zero-point, thermal or entropy terms and no spin–orbit coupling. They hold for this slab and coverage, and the slab's size wasn't varied for this case.", "The adatom stands for one that a step edge, an ion or earlier etching has supplied, and the cost of making it isn't included. Real metals often etch through a thicker reacted layer, or as dimers and trimers, which weren't calculated."], "doubts": ["The leaving molecule has an open shell, for which semilocal DFT without spin–orbit coupling is less sure. That bears only on the energies to the gas.", "Some of these results are doubtful; see the notes after them."], "reacting_bonds": {"mechanism_searched": "The adatom binds one more F, which may also stay bound to the terrace. The path ends at the adsorbed RuF₅, if that has a minimum, and the desorption is then given only as an energy.", "bonds_to_form": ["Ru65–F73"], "bonds_free_to_break_or_stay": ["Ru56–F73", "Ru64–F73"]}, "outcome": "One saddle was found on the path. The step's largest rise is from the path's end to the products apart. At the path's end the new ligand is on 1 terrace atom.", "values": [{"quantity": "barrier", "definition": "The energy of the saddle less that of the surface before the step.", "eV": {"r²SCAN+rVV10": 0.84, "rev-vdW-DF2": 0.7, "RPBE": 0.48}, "agreement": "The slab's 2 methods with dispersion span 0.14 eV, or 17% of r²SCAN+rVV10's value.", "zero_point_term_to_add_eV": {"r²SCAN+rVV10": -0.02}}, {"quantity": "reverse barrier", "definition": "The energy of the saddle less that of the path's end.", "eV": {"r²SCAN+rVV10": 0.86, "rev-vdW-DF2": 0.79, "RPBE": 0.78}, "agreement": "The slab's 2 methods with dispersion span 0.07 eV, or 8% of r²SCAN+rVV10's value.", "zero_point_term_to_add_eV": {"r²SCAN+rVV10": -0.03}}, {"quantity": "largest rise", "definition": "Each method's own largest rise from one state to a later one, between the reactants and the products, among the states that it calculated. In r²SCAN+rVV10 it's from the path's end to the products apart.", "eV": {"r²SCAN+rVV10": 4.28, "rev-vdW-DF2": 3.73, "RPBE": 1.38}, "agreement": "The slab's 2 methods with dispersion span 0.55 eV, or 13% of r²SCAN+rVV10's value.", "zero_point_term_to_add_eV": {"r²SCAN+rVV10": -0.07}}, {"quantity": "reaction energy", "definition": "The energy of the products apart less that of the surface before the step. It's negative where the step releases energy. The surface after is the lowest of 3 relaxed forms.", "eV": {"r²SCAN+rVV10": 4.26, "rev-vdW-DF2": 3.65, "RPBE": 1.08}, "agreement": "The slab's 2 methods with dispersion agree on the sign, and span 0.61 eV, or 14% of r²SCAN+rVV10's value. RPBE, without dispersion, has the same sign as r²SCAN+rVV10.", "zero_point_term_to_add_eV": {"r²SCAN+rVV10": -0.05}}, {"quantity": "reaction energy before anything leaves", "definition": "The energy of the path's end less that of the surface before the step. The path's end may not be the adsorbed product's lowest form.", "eV": {"r²SCAN+rVV10": -0.02, "rev-vdW-DF2": -0.09, "RPBE": -0.3}, "agreement": "The slab's 2 methods with dispersion agree on the sign, and span 0.07 eV.", "zero_point_term_to_add_eV": {"r²SCAN+rVV10": 0.01}}, {"quantity": "desorption energy of what leaves", "definition": "The energy of the products apart less that of the path's end. It includes the surface's relaxation afterwards, and no barrier to it was searched for. The path's end may not be the adsorbed product's lowest form.", "eV": {"r²SCAN+rVV10": 4.28, "rev-vdW-DF2": 3.73, "RPBE": 1.38}, "agreement": "The slab's 2 methods with dispersion agree on the sign, and span 0.55 eV, or 13% of r²SCAN+rVV10's value. RPBE, without dispersion, has the same sign as r²SCAN+rVV10.", "zero_point_term_to_add_eV": {"r²SCAN+rVV10": -0.07}}], "rate_constants": {"about": "log₁₀ of rates in s⁻¹ over one saddle at one site, by harmonic transition-state theory. Each takes its method's energies, and r²SCAN+rVV10's quantum vibrations of the atoms that the zero-point terms cover, with those under 50 cm⁻¹ raised to that. The spread is that of the methods with dispersion. It isn't the whole error, since tunnelling, other paths, anharmonic motion and the other atoms' entropy are left out. None is given where a barrier is too low for the theory, or from a molecule that the method binds by under 3kT. They haven't been checked against measurements, and aren't rates of growth or etching.", "tables": [{"of": "From the surface before the step over the saddle. The products lie above this saddle, so the whole step can be far slower.", "rates": [{"celsius": 25, "log10_per_second": {"r²SCAN+rVV10": -0.8, "rev-vdW-DF2": 1.6, "RPBE": 5.3}, "spread_in_decades": 2.4}, {"celsius": 250, "log10_per_second": {"r²SCAN+rVV10": 5.3, "rev-vdW-DF2": 6.7, "RPBE": 8.8}, "spread_in_decades": 1.4}, {"celsius": 600, "log10_per_second": {"r²SCAN+rVV10": 8.6, "rev-vdW-DF2": 9.4, "RPBE": 10.7}, "spread_in_decades": 0.8}]}, {"of": "Backwards from the path's end over the saddle.", "rates": [{"celsius": 25, "log10_per_second": {"r²SCAN+rVV10": -1.0, "rev-vdW-DF2": 0.2, "RPBE": 0.3}, "spread_in_decades": 1.2}, {"celsius": 250, "log10_per_second": {"r²SCAN+rVV10": 5.2, "rev-vdW-DF2": 5.9, "RPBE": 5.9}, "spread_in_decades": 0.7}, {"celsius": 600, "log10_per_second": {"r²SCAN+rVV10": 8.5, "rev-vdW-DF2": 8.9, "RPBE": 8.9}, "spread_in_decades": 0.4}]}]}, "notes": ["Where two minima follow each other on the path, the saddle between them wasn't located. They can differ in conformation or in bonding.", "In the surface after the step the other adsorbed F atoms are in the lowest arrangement that was relaxed for this record, so the energies to the gas include their rearranging.", "A separate search found no form of the adsorbed product that lies more than 0.05 eV below the path's end in r²SCAN+rVV10.", "In rev-vdW-DF2 the atoms' moments differ much from r²SCAN+rVV10's in the surface before the step, the surface after the step, the saddle and the path's end.", "In RPBE the atoms' moments differ much from r²SCAN+rVV10's in the surface before the step, the surface after the step, the saddle and the path's end."], "states": {"about": "All of these are r²SCAN+rVV10's, unless a key names another method. An atom's number is its place in the cell, and a bonded neighbour is any atom within about 1.3 times the sum of the covalent radii, which at a saddle can be a mere contact. Energies count from the surface before the step, with any arriving gas far away. An imaginary wavenumber is from DFT's curvature along a direction that the optimiser's model gave, so its size is a lower limit. Atoms' moments are Hirshfeld's. Where a molecule has no bound empty level, its LUMO is a state of its box. A d band's centre is taken from 10 eV below the Fermi level to 5 eV above. The dipole is the whole cell's, and is positive where its positive end is on top.", "in_order": [{"state": "the surface before the step", "is": "a minimum", "energy_eV": 0.0, "lengths_Å": {"Ru65–F73": 4.46, "Ru56–F73": 2.07, "Ru64–F73": 2.09}, "bonded_neighbours_Å": {"Ru56": "F73 2.07, 10 Ru at 2.59 to 2.70", "Ru64": "F78 2.06, F73 2.09, F70 2.09, 8 Ru at 2.60 to 2.84", "Ru65": "F66 1.98, F67 1.99, F68 2.00, F69 2.02, Ru55 2.57, Ru60 2.61, Ru62 2.62", "F73": "Ru56 2.07, Ru64 2.09"}, "bader_charges_e": {"Ru56": 0.29, "Ru64": 0.67, "Ru65": 1.2, "F73": -0.59}, "moments_muB": {"cell": -0.22, "Ru56": -0.03, "Ru64": -0.03, "Ru65": -0.01, "F73": 0.0}, "work_function_eV": 6.67, "d_band_centres_from_the_fermi_level_eV": {"Ru56": -2.13, "Ru64": -1.97, "Ru65": -1.4}, "cell's_moment_by_method_muB": {"r²SCAN+rVV10": 0.2, "rev-vdW-DF2": 0.0, "RPBE": 0.0}, "dipole_e_Å": -0.91}, {"state": "the path's start", "is": "a minimum", "energy_eV": 0.0, "lengths_Å": {"Ru65–F73": 4.46, "Ru56–F73": 2.07, "Ru64–F73": 2.09}}, {"state": "intermediate 1", "is": "a minimum", "energy_eV": 0.04, "lengths_Å": {"Ru65–F73": 4.38, "Ru56–F73": 2.09, "Ru64–F73": 2.07}, "other_bonds_since_the_reactants": "Ru61–F76 formed"}, {"state": "the saddle", "is": "a saddle", "energy_eV": 0.84, "lengths_Å": {"Ru65–F73": 2.8, "Ru56–F73": 3.0, "Ru64–F73": 3.1}, "angles_deg": {"Ru56–F73–Ru65": 126, "Ru64–F73–Ru65": 101}, "imaginary_wavenumber_per_cm": 117, "bonded_neighbours_Å": {"Ru56": "F76 2.22, 10 Ru at 2.61 to 2.72", "Ru64": "F78 2.04, F70 2.08, 8 Ru at 2.61 to 2.78", "Ru65": "F67 1.85, F66 1.99, F68 2.00, F69 2.04, Ru55 2.63, Ru60 2.65, Ru62 2.66", "F73": "Ru62 1.91"}, "bader_charges_e": {"Ru56": 0.23, "Ru64": 0.52, "Ru65": 1.39, "F73": -0.57}, "moments_muB": {"cell": -0.16, "Ru56": -0.02, "Ru64": -0.06, "Ru65": -0.02, "F73": 0.0}, "work_function_eV": 7.12, "dipole_e_Å": -1.14, "other_bonds_since_the_reactants": "Ru56–F76, Ru61–F76 and Ru62–F73 formed, and Ru62–F67 parted"}, {"state": "the path's end", "is": "a minimum", "energy_eV": -0.02, "lengths_Å": {"Ru65–F73": 2.01, "Ru56–F73": 3.72, "Ru64–F73": 3.32}, "bonded_neighbours_Å": {"Ru56": "F76 2.11, 10 Ru at 2.57 to 2.72", "Ru64": "F78 2.04, F70 2.07, 8 Ru at 2.59 to 2.79", "Ru65": "F67 1.86, F66 1.99, F73 2.01, F68 2.04, F69 2.05, Ru60 2.64, Ru62 2.64, Ru55 2.64", "F73": "Ru65 2.01, Ru62 2.03"}, "bader_charges_e": {"Ru56": 0.24, "Ru64": 0.51, "Ru65": 1.53, "F73": -0.57}, "moments_muB": {"cell": -0.06, "Ru56": 0.0, "Ru64": -0.05, "Ru65": 0.0, "F73": 0.0}, "work_function_eV": 7.37, "dipole_e_Å": -1.26, "other_bonds_since_the_reactants": "Ru56–F76 and Ru62–F73 formed, and Ru62–F67 parted"}, {"state": "the surface after the step", "is": "a minimum", "bonded_neighbours_Å": {"Ru56": "F77 2.20, 10 Ru at 2.58 to 2.72", "Ru64": "F76 2.07, F72 2.17, 8 Ru at 2.55 to 2.85"}, "bader_charges_e": {"Ru56": 0.22, "Ru64": 0.43}, "moments_muB": {"cell": 1.42, "Ru56": 0.02, "Ru64": -0.27}, "work_function_eV": 6.35, "cell's_moment_by_method_muB": {"r²SCAN+rVV10": 1.4, "rev-vdW-DF2": 0.0, "RPBE": 0.0}, "dipole_e_Å": -0.74}, {"state": "the leaving gas", "is": "a molecule of RuF₅", "lengths_Å": {"Ru65–F73": 1.84}, "bonded_neighbours_Å": {"Ru65": "F68 1.80, F73 1.84, F69 1.84, F67 1.84, F66 1.84", "F73": "Ru65 1.84"}, "bader_charges_e": {"Ru65": 2.45, "F73": -0.51}, "moments_muB": {"molecule": 3.0, "Ru65": 2.02, "F66": 0.2, "F67": 0.2, "F69": 0.2}, "homo_lumo_gap_eV": {"r²SCAN+rVV10": 2.1}}]}, "structures": {"about": "Positions in Å of the reacting groups and the atoms that hold them, with the vacuum along +z. The minima and saddles are r²SCAN+rVV10's. The slab is periodic in its plane, so two bonded atoms may be printed a cell apart.", "the path's start": "Ru55 1.36 5.31 12.94; Ru56 4.05 1.05 13.01; Ru60 0.03 3.25 13.71; Ru61 0.03 7.39 13.77; Ru62 2.65 3.22 13.72; Ru63 2.70 7.38 13.78; Ru64 5.32 3.17 13.79; Ru65 1.35 4.70 15.44; F66 0.08 3.22 15.78; F67 2.57 3.17 15.78; F68 0.10 6.27 15.51; F69 2.62 6.27 15.52; F73 4.53 1.61 14.94", "the saddle": "Ru55 1.37 5.32 12.94; Ru56 4.04 1.05 12.99; Ru60 0.06 3.29 13.74; Ru61 -0.01 7.37 13.79; Ru62 2.67 3.19 13.74; Ru63 2.70 7.40 13.78; Ru64 5.35 3.20 13.78; Ru65 1.41 4.73 15.51; F66 0.22 3.16 15.79; F67 2.31 4.34 17.07; F68 0.08 6.22 15.48; F69 2.63 6.37 15.52; F73 2.87 2.34 15.43", "the path's end": "Ru55 1.36 5.32 12.94; Ru56 4.04 1.03 13.01; Ru60 0.04 3.27 13.72; Ru61 0.01 7.35 13.78; Ru62 2.68 3.21 13.72; Ru63 2.70 7.38 13.79; Ru64 5.33 3.21 13.77; Ru65 1.39 4.68 15.50; F66 0.12 3.17 15.76; F67 1.40 4.97 17.33; F68 0.10 6.25 15.49; F69 2.66 6.28 15.49; F73 2.66 3.14 15.75"}, "notes_on_the_results": {"doubts": ["In r²SCAN+rVV10 this slab is slightly lower with weak magnetic moments, which are probably an artefact of the functional."]}, "run_times": ["search for an adatom's site with the learned potential PET-MAD and D3(BJ), 2 runs (78 atoms): 664 to 772 s each on 16 vCPUs (AMD EPYC).", "r²SCAN+rVV10 relaxation, with the learned potential PET-MAD choosing the steps, 15 runs (72 to 78 atoms): 272 to 6,997 s each on 16 vCPUs (AMD EPYC, AMD EPYC 9755, Intel Xeon, Intel Xeon 6975P-C, Intel Xeon Platinum 8259CL, Intel Xeon Platinum 8488C).", "r²SCAN+rVV10 single point, with a search for lower electronic states, 20 runs (72 to 78 atoms): 1,981 to 6,560 s each on 16 vCPUs (AMD EPYC, AMD EPYC 9755, Intel Xeon, Intel Xeon 6975P-C, Intel Xeon Platinum 8488C).", "r²SCAN+rVV10 relaxations of a molecule in the DFT code, from several shapes and spins (6 atoms): 813 s on 8 vCPUs (AMD EPYC).", "starts for a second search with the learned potential PET-MAD and D3(BJ), 2 runs (78 atoms): 281 to 305 s each on 8 vCPUs (AMD EPYC).", "searches for saddles and their ends with a learned potential, and not DFT, 9 runs (78 atoms): 5 to 105 s each on one shared H100.", "single points on a second search's paths with the learned potential PET-MAD and D3(BJ), 2 runs (78 atoms): 77 to 84 s each on 4 vCPUs (AMD EPYC).", "search for the step's paths with the learned potential PET-MAD and D3(BJ), 2 runs (78 atoms): 1,735 to 2,647 s each on 16 vCPUs (AMD EPYC, Intel Xeon).", "r²SCAN+rVV10 search for saddles and their ends in the DFT code, with the learned potential PET-MAD choosing the steps, 2 runs (78 atoms): 9,520 to 13,052 s each on 16 vCPUs (AMD EPYC 9755, Intel Xeon 6975P-C).", "relaxations with the learned potential PET-MAD and D3(BJ) (72 atoms): 282 s on 8 vCPUs (Intel Xeon).", "r²SCAN+rVV10 relaxation of a molecule in the DFT code, with the learned potential PET-MAD choosing the steps, 2 runs (6 atoms): 88 to 491 s each on 8 vCPUs (AMD EPYC, AMD EPYC 9755).", "r²SCAN+rVV10 single point of a molecule in the DFT code, with a search for lower electronic states, 2 runs (6 atoms): 28 to 46 s each on 8 vCPUs (AMD EPYC, AMD EPYC 9755).", "rev-vdW-DF2 single point of a molecule in the DFT code, with a search for lower electronic states (6 atoms): 60 s on 8 vCPUs (Intel Xeon).", "RPBE single point of a molecule in the DFT code, with a search for lower electronic states (6 atoms): 30 s on 8 vCPUs (Intel Xeon).", "rev-vdW-DF2 single point, with a search for lower electronic states, 2 runs (78 atoms): 536 to 608 s each on 16 vCPUs (AMD EPYC 9755).", "RPBE single point, with a search for lower electronic states, 2 runs (78 atoms): 520 to 650 s each on 16 vCPUs (Intel Xeon 6975P-C).", "rev-vdW-DF2 single points on 3 structures in the DFT code, with a search for lower electronic states, 2 runs (78 atoms): 2,004 to 2,352 s each on 16 vCPUs (AMD EPYC 9755).", "RPBE single points on 3 structures in the DFT code, with a search for lower electronic states, 2 runs (78 atoms): 2,506 to 2,542 s each on 16 vCPUs (AMD EPYC 9755).", "r²SCAN+rVV10 force constants by finite differences in the DFT code, 7 runs (72 to 78 atoms): 4,473 to 11,128 s each on 16 vCPUs (AMD EPYC 9755, Intel Xeon 6975P-C).", "r²SCAN+rVV10 force constants by finite differences in the DFT code (6 atoms): 255 s on 8 vCPUs (AMD EPYC).", "relaxations with a learned potential, and not DFT (78 atoms): 1 s on one shared H100.", "r²SCAN+rVV10 rough relaxation of a proposed saddle across its mode in the DFT code, with the learned potential PET-MAD choosing the steps (78 atoms): 1,561 s on 16 vCPUs (AMD EPYC 9755)."]}